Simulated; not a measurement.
{"formula": "NiTa8C4S8", "space_group": "R-3m", "property": "plasma frequency and Fermi velocity", "method": {"name": "r²SCAN", "program": "The DFT code and BoltzTraP2 26.3.1", "known_error": "In our tests on 28 metals, its plasma frequencies missed the measured ones by 13% in the median and were mostly too high, most of all in the magnets Fe and FeSn, at 1.7 and 2.6 times the measured."}, "notes": ["BoltzTraP2 interpolated the bands from 3598 irreducible k-points. The sums over the Fermi surface are at 300 K, without spin–orbit coupling. The plasma frequency is Drude's, unscreened. All electrons are taken to have one mean free path λ, which isn't calculated. Correlations that make electrons heavier are left out.", "These are the figures of the magnetic order that is given, and can change much with that order.", "The remaining notes are on the crystal's structure and ground state.", "r²SCAN can give a metal moments that are too large, or that the real one lacks, and can choose the wrong order."], "structure": {"cell": {"a": 6.609, "c": 25.504}, "sites": [["Ni", "3a", 0, 0, 0], ["Ta", "6c", 0, 0, 0.1221], ["Ta", "18h", 0.1632, 0.8368, 0.2119], ["C", "3b", 0, 0, 0.5], ["C", "9d", 0.5, 0, 0.5], ["S", "6c", 0, 0, 0.2757], ["S", "18h", 0.1664, 0.8336, 0.6087]], "relaxed_in": "r²SCAN", "starting_structure": "a calculated one from the Materials Project"}, "values": {"plasma_frequency_eV": 2.92, "rms_fermi_velocity_1e5_m_per_s": 4.88, "resistivity_times_mean_free_path_1e-16_ohm_m2": 29.8, "lowest_plasma_frequency_eV": 1.08, "highest_plasma_frequency_eV": 3.49, "resistivity_times_mean_free_path_along_best_axis_1e-16_ohm_m2": 21.1, "resistivity_times_mean_free_path_along_worst_axis_1e-16_ohm_m2": 166, "spin_polarisation_of_current_percent": 9}, "ground_state": {"method": "r²SCAN", "program": "dft", "energy_above_hull_meV_per_atom": 18, "magnetic_order": "ferromagnetic"}, "notes_on_the_results": {"notes": ["The plasma frequency is 3.49 eV in the ab plane and 1.08 along c, with a root mean square of 2.92.", "The resistivity times λ is 21.1 × 10⁻¹⁶ Ω m² in the ab plane and 166 along c, with a harmonic mean of 29.8.", "The mean plasma frequency is 2.15 eV for the majority spin and 1.97 eV for the minority spin, which add in squares. In these sums the two spins have 0.10 and 0.11 states per eV and atom, with root-mean-square velocities of 5.19 and 4.58 × 10⁵ m/s. With one relaxation time, the current's spin polarisation is 9%, in favour of the majority spin."]}, "run_times": {"this_property": ["r²SCAN single point with band energies, 21 runs (21 atoms, 338 k-points, spin-polarised): from 24 s (bands at 32 k-points) to 3.0 min (bands at 320 k-points) on 16 vCPUs, summing to 33 min.", "BoltzTraP2, band interpolation and Boltzmann transport, 5 runs (21 atoms): from 5 s (12 bands, 32 irreducible k-points) to 17 s (13 bands, 1,403 irreducible k-points) on 4 vCPUs (Intel Xeon), summing to 42 s.", "BoltzTraP2, band interpolation and Boltzmann transport (21 atoms, 13 bands, 3,598 irreducible k-points): 71 s on 32 vCPUs (AMD EPYC).", "Together these used 9.6 vCPU-hours."]}}